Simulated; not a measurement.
{"formula": "Nb2VPd", "space_group": "P4/mmm", "property": "optical response and colour of a metal", "method": {"name": "r²SCAN", "program": "dft", "known_error": "In our tests on 21 metals, its reflectance near 633 nm missed the measured one by 4 percentage points in the median, but by 19 to 28 in copper, TiN and AuAl₂, and in an earlier test by 38 in VN."}, "notes": ["The spectrum is that of independent particles, without local fields or spin–orbit coupling. The free electrons' damping isn't calculated, but taken as 0.1 eV. The transitions between bands are smeared by 0.1 eV, and their lifetimes, which would smooth peaks and dips, are left out.", "A reflectance is a flat surface's at normal incidence, and the colour is that of its mirror reflection in daylight. They and ε are means over polarisations. The film is free-standing and has that mean ε, and the sunlight is AM1.5G. The sphere is far smaller than the wavelength, and a value for a range is a mean over photon energy.", "The lowest plasmon is taken as the first energy at which ε₁ rises through zero with an ε₂ under 2, or under 5 if that zero is sharp. The strongest peak of energy loss can lie far higher. Over 8 eV ε₁ often grazes zero, so the plasmon can be many eV wide, and another zero could have counted. Its energy hasn't been tested against measurement."], "structure": {"cell": {"a": 3.172, "c": 6.397}, "sites": [["Nb", "2g", 0, 0, 0.2309], ["V", "1c", 0.5, 0.5, 0], ["Pd", "1d", 0.5, 0.5, 0.5]], "relaxed_in": "r²SCAN", "starting_structure": "a calculated one from the Alexandria database"}, "values": {"unscreened_plasma_energy_of_free_electrons_eV": 5.19, "least_unscreened_plasma_energy_over_polarisations_eV": 5.13, "polarisation_of_plasmon_and_onset": "none, as they are those of the mean ε", "lowest_plasmon_eV": 10.84, "interband_onset_eV": null, "reflectance_percent": {"450 nm": 57, "550 nm": 67, "633 nm": 65, "650 nm": 65}, "permittivity_at_633_nm": {"ε1": -5.6, "ε2": 36}, "interband_ε2": {"0.5 eV": 79, "0.75 eV": 51, "1 eV": 46, "1.25 eV": 38, "1.5 eV": 37, "2 eV": 35, "3 eV": 17, "5 eV": 12}, "plasmonic_quality_−ε1/ε2_at_633_nm": 0.15, "colour_CIELAB": {"L*": 85, "a*": -3, "b*": 7, "C*": 8}, "sunlight_absorbed_by_an_opaque_piece_percent": 35, "daylight_through_a_10_nm_film_percent": 13, "width_of_hyperbolic_range_eV": 0.0, "absorption_of_a_small_sphere_in_water_um2_per_um3": {"400 to 700 nm": 12, "700 to 1350 nm": 3.4}, "mean_interband_ε2_from_800_to_2500_nm": 47}, "ground_state": {"method": "r²SCAN", "program": "dft", "energy_above_hull_meV_per_atom": 83, "magnetic_order": "none"}, "notes_on_the_results": {"notes": ["The free electrons' plasma energy is 5.19 eV (5.2 across c and 5.1 along c). The mean ε₁ first rises through zero at 1.35 eV, but with an ε₂ of 37 that is too damped to count as a plasmon. The lowest zero that is sharp, or has little loss, is the plasmon at 10.84 eV.", "Up to 8 eV, the mean ε₂ of the transitions between bands has a local peak of 20 at 3.8 eV. It is already over 1 at 0.3 eV, the lowest energy that is looked at, so no onset is given. A clear window, in which it stays under 1 just above the plasmon, is looked for only where the plasmon lies under 5 eV.", "The absorption of a small sphere of it in water has no strong, clear peak between 0.5 and 5 eV, but rises to 44 μm² per μm³ by 5 eV. The sphere's plasmon needs ε₁ near −3.5 and a small ε₂.", "From 0.94 eV to 1.88 eV, ε₁ is negative for one polarisation and positive for another, and that is the widest of several such stretches. But to count as hyperbolic it has to be larger in size than ε₂ in both, and no such range is 0.05 eV wide. Within that stretch it comes nearest at 1.21 eV, where ε is −11 + 44i across c and 8.7 + 33i along c."]}, "run_times": {"this_property": ["r²SCAN single point with independent-particle optics (4 atoms, 968 k-points, 484-point k-mesh for the optics, 71 bands, k·p interpolation between the k-points): 23 s on 4 vCPUs (AMD EPYC)."]}}